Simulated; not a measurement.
{"material": "amorphous SiO₂/largely crystalline HfO₂ with an oxide layer of 75% Sn and 25% Tm", "family": "dipole layers between amorphous silica and largely crystalline hafnia", "design": {"dopant": "Sn", "codopant": "Tm", "share": 25}, "added_cations_1e14_per_cm2": {"Sn": 5.44, "Tm": 1.81}, "method": "Learned potentials made this structure. NEP89 quenched the two films, and PET-MAD relaxed them, and then, with every mass set to 25 u, melted the middle of the stack at 5000 K, held it at 3200 K for 4.5 ps, cooled it to 1400 K in 9 ps and then to 100 K, and relaxed it. r²SCAN in our DFT code at 500 eV (PAW, Γ point, dipole correction) then relaxed it for up to 12 steps, towards 0.12 eV/Å. Atoms tagged 0 stayed where the potentials put them, and those tagged 2 moved as one body. The undoped stacks' and crystalline oxides' values were calculated beforehand in our DFT code, with the same PAW files. A threshold shift is the vacuum step of a blank, which is the same stack with a layer of HfO₂, less this stack's. The learned potential is poor for open 4f shells, so it melted Lu in place of Tm, and only the DFT relaxation tells the two apart. There Tm is trivalent, with its 4f electrons held in the core, so their levels are left out of the gap.", "check_against_measurements": "This method missed its check: for six elements, differences between mean shifts were 0.32 V off, where 0.25 was allowed and predicting no change gives 0.44. That supports a large change's direction, and not its size. The other quantities are unchecked. No measured shift was compared for Sn. No measured shift was compared for Tm.", "limits": "There is no silicon channel, gate metal or fixed charge, and the layer was put at the interface by hand. The potentials have no explicit long-range electrostatics. PET-MAD's energies favour large dipoles more than r²SCAN's do, so it probably exaggerates differences between layers. The slab's free faces can set its gap. The melt's height is fixed by an assumed volume for each oxide, which the added thickness mostly repeats.", "note": "This is one small glass. Its step scatters from glass to glass by 0.6 to 1.2 V, depending on the layer, so only the mean of many is a prediction. A state's shares are as our DFT code divides it among the atoms, and another division would give other shares.", "caution": "Some of these results are doubtful; see the notes after them.", "zero_of_the_shifts": "The blank only adds HfO₂ to HfO₂, which should shift nothing, yet its vacuum step lies 0.26 ± 0.05 V from that of the stack with no layer, for an unknown cause. So the zero of these shifts is unsure by about that much, and those from the blank were mostly more negative than the measured ones. This layer's mean shift is negative from the blank and positive from the stack with no layer, so the calculation doesn't show which way it moves a threshold.", "threshold_shift_of_all_cells_V": {"mean": -0.07, "standard_error": 0.075, "cells": 117, "mean_from_the_stack_with_no_layer": 0.19}, "left_out_of_the_mean_because": "the gap was under 0.2 eV", "r2SCAN": {"vacuum_step_hafnia_less_silica_eV": -1.133, "slab_gap_eV": 0.02, "highest_filled_state_shares": {"O": 0.9, "Si": 0.0, "Hf": 0.03, "Sn": 0.07, "Tm": 0.0}, "lowest_empty_state_shares": {"O": 0.93, "Si": 0.0, "Hf": 0.03, "Sn": 0.03, "Tm": 0.0}, "threshold_shift_V": -0.527, "largest_force_left_eV_per_angstrom": 0.039, "dopants": {"Sn": {"effective_coordination_number": 4.09, "oxygen_bond_angstrom": 1.992, "share_of_its_oxygens_on_Si": 0.41, "share_of_its_oxygens_on_Hf": 0.5}, "Tm": {"effective_coordination_number": 5.83, "oxygen_bond_angstrom": 2.226, "share_of_its_oxygens_on_Si": 0.1, "share_of_its_oxygens_on_Hf": 0.9}}, "Si_O_Si_bridges": 42, "oxygens_on_one_Si": 12, "O_O_bonds": 0}, "structure_from_the_learned_potentials": {"cell_angstrom": [10.5, 10.5, 29.0], "elements": "O O O O O O Si O O O O Si O Si O O O O O O Si Si O O O Si O O Si Si O O Si O O O Si Si O O O Si O Si O Si O O O O O Si Si Si O O Si Si O Si O Si O Si O O O Si O O O Si O Hf Hf O O Hf O Hf Hf O O Hf O O Hf O O O O O Hf Hf Hf O O O O O O Hf O Hf O O O Hf O Hf O Hf Hf Hf O O Hf O O O O O O Hf O O O O O O O O Hf O O O Hf Hf O O Hf Hf O O O O O Sn O O O O Sn O O Tm Tm Sn O Sn O O O O Sn O Sn", "tags": "01110010100100101010101110010100001011001011010001100111001001001101110112221122112222222111111122212222122211122111112121111222112112212122211111111111111111111111111", "positions_angstrom": [[5.513, 0.102, 5.395], [9.597, 0.633, 9.603], [1.928, 7.967, 16.617], [6.148, 6.862, 10.216], [1.048, 9.253, 6.158], [4.401, 6.578, 8.283], [4.32, 3.506, 9.486], [0.268, 1.223, 5.354], [6.478, 2.258, 12.115], [9.171, 1.807, 7.34], [7.974, 6.078, 5.226], [3.27, 10.382, 12.125], [6.774, 4.021, 6.204], [9.333, 6.546, 7.967], [10.317, 5.777, 11.949], [2.059, 8.61, 8.472], [8.938, 2.6, 11.943], [5.366, 3.629, 8.285], [9.548, 6.612, 9.564], [2.837, 3.448, 8.845], [5.095, 7.637, 9.252], [8.251, 4.642, 6.004], [4.522, 4.779, 10.446], [5.664, 8.241, 16.905], [7.135, 4.509, 10.969], [6.03, 10.327, 8.409], [4.247, 4.987, 6.241], [6.461, 0.384, 9.901], [10.263, 1.562, 8.492], [2.373, 8.666, 10.054], [8.074, 7.434, 7.412], [4.642, 2.486, 5.986], [9.298, 1.867, 5.72], [9.106, 3.44, 5.282], [1.742, 3.162, 11.378], [2.879, 0.58, 5.894], [5.653, 1.266, 11.12], [0.342, 6.354, 10.565], [4.71, 0.629, 7.868], [7.489, 8.835, 5.299], [2.817, 1.262, 12.867], [4.408, 0.924, 6.278], [1.219, 7.728, 10.732], [1.45, 2.129, 12.628], [7.22, 0.104, 7.355], [5.828, 5.498, 11.089], [5.75, 8.758, 8.172], [9.016, 5.047, 7.393], [2.831, 7.26, 6.338], [3.104, 6.636, 14.505], [2.452, 10.151, 10.703], [1.318, 0.357, 6.274], [1.547, 7.996, 7.064], [1.524, 3.664, 9.84], [5.492, 5.709, 12.617], [1.293, 5.264, 9.843], [7.268, 7.373, 5.979], [4.265, 6.544, 6.661], [9.233, 1.035, 14.24], [5.257, 3.793, 6.673], [1.049, 0.831, 7.811], [5.74, 8.991, 15.468], [5.643, 7.14, 6.019], [7.098, 10.354, 5.743], [4.59, 2.157, 10.318], [3.931, 8.191, 10.213], [0.276, 7.023, 7.347], [9.353, 1.164, 12.598], [7.016, 10.022, 15.351], [0.267, 2.956, 9.137], [8.124, 0.929, 5.082], [7.609, 3.491, 12.158], [2.225, 10.004, 20.31], [0.456, 1.905, 23.488], [0.457, 7.16, 23.486], [5.709, 3.058, 23.909], [2.942, 7.392, 19.388], [9.152, 3.679, 18.431], [9.21, 8.31, 23.911], [9.208, 9.745, 22.382], [9.354, 9.234, 18.22], [9.204, 10.109, 20.147], [2.202, 8.308, 23.912], [7.456, 7.162, 23.491], [7.456, 0.656, 21.901], [3.956, 0.656, 21.899], [2.207, 4.494, 22.389], [5.707, 8.309, 23.918], [9.207, 5.868, 23.859], [5.664, 1.991, 20.259], [0.302, 4.925, 17.771], [5.763, 4.742, 20.266], [5.669, 3.832, 17.412], [7.612, 1.305, 16.458], [7.364, 1.149, 19.871], [2.212, 2.012, 19.86], [7.46, 3.382, 22.094], [3.957, 5.907, 21.904], [0.46, 5.899, 21.906], [5.92, 7.832, 14.379], [0.458, 3.373, 22.097], [3.956, 7.158, 23.49], [5.704, 0.618, 23.856], [2.206, 9.743, 22.381], [5.59, 7.146, 19.695], [0.457, 8.623, 22.088], [2.209, 5.866, 23.86], [5.708, 4.498, 22.385], [0.72, 9.424, 14.593], [3.978, 1.016, 19.792], [7.354, 10.408, 18.113], [5.706, 9.746, 22.387], [9.21, 4.496, 22.388], [7.346, 5.973, 19.759], [0.258, 7.802, 18.576], [8.991, 4.809, 20.132], [0.158, 1.898, 15.788], [5.733, 10.001, 20.208], [2.205, 3.055, 23.917], [5.794, 2.09, 16.086], [3.957, 3.381, 22.1], [5.534, 4.757, 15.663], [2.395, 4.607, 20.217], [3.96, 5.798, 19.791], [4.228, 9.708, 15.306], [9.206, 0.615, 23.855], [3.958, 8.63, 22.102], [0.456, 0.649, 21.903], [7.336, 2.45, 18.169], [9.328, 8.112, 16.396], [7.456, 5.908, 21.907], [9.438, 0.212, 16.518], [9.256, 9.338, 14.76], [9.207, 3.057, 23.914], [5.705, 5.867, 23.859], [3.782, 10.198, 18.143], [7.457, 1.912, 23.484], [0.411, 1.091, 19.819], [7.456, 8.63, 22.1], [2.205, 0.613, 23.853], [3.956, 1.908, 23.485], [2.134, 8.894, 18.585], [0.253, 2.412, 18.123], [4.022, 4.896, 17.974], [9.134, 2.198, 19.98], [0.386, 1.0, 12.129], [0.867, 2.709, 14.01], [4.972, 6.123, 14.439], [7.371, 4.957, 17.997], [4.198, 2.375, 18.144], [8.499, 10.361, 12.172], [7.951, 4.438, 13.451], [0.277, 6.686, 16.858], [7.945, 7.839, 18.961], [3.025, 9.027, 12.92], [3.9, 1.094, 16.444], [2.188, 3.539, 18.321], [8.633, 9.527, 10.32], [0.618, 10.307, 18.312], [9.319, 5.893, 13.626], [8.976, 2.884, 16.275], [8.819, 7.773, 13.629], [0.028, 5.724, 15.125], [2.077, 2.043, 16.347], [2.511, 8.509, 14.745], [4.88, 0.106, 11.911], [6.121, 8.755, 18.72]]}, "structure_after_r2SCAN": {"cell_angstrom": [10.5, 10.5, 29.0], "elements": "O O O O O O Si O O O O Si O Si O O O O O O Si Si O O O Si O O Si Si O O Si O O O Si Si O O O Si O Si O Si O O O O O Si Si Si O O Si Si O Si O Si O Si O O O Si O O O Si O Hf Hf O O Hf O Hf Hf O O Hf O O Hf O O O O O Hf Hf Hf O O O O O O Hf O Hf O O O Hf O Hf O Hf Hf Hf O O Hf O O O O O O Hf O O O O O O O O Hf O O O Hf Hf O O Hf Hf O O O O O Sn O O O O Sn O O Tm Tm Sn O Sn O O O O Sn O Sn", "tags": "01110010100100101010101110010100001011001011010001100111001001001101110112221122112222222111111122212222122211122111112121111222112112212122211111111111111111111111111", "positions_angstrom": [[5.513, 0.102, 5.395], [9.607, 0.607, 9.607], [1.85, 8.099, 16.454], [6.175, 6.867, 10.17], [1.048, 9.253, 6.158], [4.401, 6.578, 8.283], [4.318, 3.511, 9.48], [0.268, 1.223, 5.354], [6.511, 2.248, 12.089], [9.171, 1.807, 7.34], [7.974, 6.078, 5.226], [3.261, 10.436, 12.052], [6.774, 4.021, 6.204], [9.333, 6.546, 7.967], [10.333, 5.796, 11.91], [2.059, 8.61, 8.472], [8.938, 2.586, 11.708], [5.366, 3.629, 8.285], [9.539, 6.664, 9.566], [2.837, 3.448, 8.845], [5.096, 7.642, 9.238], [8.251, 4.642, 6.004], [4.521, 4.786, 10.443], [5.603, 8.376, 16.674], [7.144, 4.492, 10.855], [6.03, 10.327, 8.409], [4.247, 4.987, 6.241], [6.477, 0.375, 9.906], [10.263, 1.562, 8.492], [2.391, 8.691, 10.043], [8.074, 7.434, 7.412], [4.642, 2.486, 5.986], [9.298, 1.867, 5.72], [9.106, 3.44, 5.282], [1.784, 3.222, 11.339], [2.879, 0.58, 5.894], [5.66, 1.274, 11.104], [0.356, 6.391, 10.534], [4.71, 0.629, 7.868], [7.489, 8.835, 5.299], [2.816, 1.3, 12.845], [4.408, 0.924, 6.278], [1.221, 7.77, 10.728], [1.466, 2.187, 12.558], [7.22, 0.104, 7.355], [5.859, 5.497, 11.02], [5.75, 8.758, 8.172], [9.016, 5.047, 7.393], [2.831, 7.26, 6.338], [3.027, 6.685, 14.373], [2.489, 10.219, 10.608], [1.318, 0.357, 6.274], [1.547, 7.996, 7.064], [1.52, 3.697, 9.803], [5.606, 5.707, 12.565], [1.276, 5.296, 9.784], [7.268, 7.373, 5.979], [4.265, 6.544, 6.661], [9.184, 1.173, 14.081], [5.257, 3.793, 6.673], [1.049, 0.831, 7.811], [5.624, 9.142, 15.24], [5.643, 7.14, 6.019], [7.098, 10.354, 5.743], [4.594, 2.162, 10.313], [3.941, 8.195, 10.215], [0.276, 7.023, 7.347], [9.389, 1.215, 12.449], [6.879, 10.197, 15.122], [0.255, 2.948, 9.156], [8.124, 0.929, 5.082], [7.635, 3.485, 12.037], [2.144, 10.268, 20.062], [0.362, 2.162, 23.255], [0.363, 7.417, 23.253], [5.615, 3.316, 23.676], [2.795, 7.61, 19.259], [9.044, 3.888, 18.214], [9.116, 8.567, 23.678], [9.114, 10.002, 22.149], [9.24, 9.423, 17.978], [9.083, 10.366, 19.894], [2.108, 8.565, 23.679], [7.362, 7.419, 23.258], [7.362, 0.913, 21.668], [3.862, 0.913, 21.666], [2.113, 4.751, 22.156], [5.613, 8.566, 23.686], [9.113, 6.125, 23.626], [5.575, 2.203, 20.047], [0.194, 5.112, 17.594], [5.672, 4.949, 20.004], [5.593, 4.018, 17.234], [7.49, 1.464, 16.209], [7.335, 1.341, 19.625], [2.107, 2.27, 19.617], [7.366, 3.639, 21.862], [3.863, 6.164, 21.671], [0.366, 6.156, 21.674], [5.796, 8.003, 14.132], [0.364, 3.63, 21.864], [3.862, 7.415, 23.258], [5.61, 0.875, 23.623], [2.112, 10.0, 22.148], [5.468, 7.369, 19.484], [0.363, 8.88, 21.855], [2.116, 6.123, 23.628], [5.614, 4.756, 22.152], [0.59, 9.428, 14.372], [3.845, 1.22, 19.549], [7.23, 10.593, 17.876], [5.612, 10.004, 22.154], [9.116, 4.754, 22.155], [7.281, 6.216, 19.526], [0.14, 7.998, 18.387], [8.904, 5.061, 19.903], [0.042, 2.014, 15.67], [5.632, 10.253, 19.976], [2.111, 3.312, 23.684], [5.704, 2.284, 15.877], [3.863, 3.638, 21.867], [5.519, 4.946, 15.516], [2.256, 4.848, 19.985], [3.858, 6.026, 19.559], [4.098, 9.822, 15.126], [9.112, 0.872, 23.622], [3.864, 8.887, 21.869], [0.362, 0.906, 21.67], [7.238, 2.634, 17.961], [9.188, 8.246, 16.197], [7.362, 6.165, 21.674], [9.313, 0.338, 16.312], [9.132, 9.428, 14.496], [9.113, 3.314, 23.681], [5.611, 6.124, 23.626], [3.721, 10.353, 17.922], [7.363, 2.169, 23.251], [0.319, 1.306, 19.582], [7.362, 8.887, 21.867], [2.111, 0.87, 23.62], [3.862, 2.165, 23.252], [2.031, 9.1, 18.363], [0.129, 2.578, 17.868], [3.922, 5.088, 17.77], [9.057, 2.44, 19.768], [0.43, 1.048, 12.033], [0.829, 2.791, 13.904], [4.912, 6.267, 14.272], [7.303, 5.162, 17.794], [4.113, 2.542, 17.927], [8.608, 10.31, 12.16], [8.01, 4.389, 13.341], [0.162, 6.878, 16.68], [7.809, 8.076, 18.76], [2.954, 9.055, 12.778], [3.832, 1.258, 16.182], [2.085, 3.736, 18.022], [8.62, 9.514, 10.28], [0.526, 10.498, 18.083], [9.244, 5.942, 13.512], [8.865, 3.034, 16.066], [8.668, 7.796, 13.457], [0.024, 5.914, 14.96], [1.998, 2.217, 16.202], [2.399, 8.554, 14.569], [4.879, 0.131, 11.91], [5.973, 8.982, 18.476]]}, "notes_on_the_results": {"known_limit": "Where our DFT code holds a lanthanide's 4f shell in the core, it uses pslibrary's PAW files with an added f projector. That projector was set by agreement with VASP, so a repeat in VASP isn't wholly independent. "}, "run_times": ["melt and quench of 2 cells with the learned potential PET-MAD, 64 runs (167 atoms): 2,134 to 5,450 s each on 4 vCPUs (AMD EPYC, Intel Xeon).", "r²SCAN relaxation in our DFT code, 127 runs (167 atoms): 148 to 1,973 s each on 16 vCPUs (AMD EPYC, Intel Xeon).", "HSE06 single point in our DFT code, 4 runs (167 atoms): 492 to 807 s each on 16 vCPUs (AMD EPYC)."]}